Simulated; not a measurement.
{"formula": "Ir2Si", "space_group": "Pnma", "property": "dilute substitutional solute", "of": {"solute": "S"}, "method": {"name": "r²SCAN supercell, relaxed in a fixed cell and corrected for its strain", "program": "dft", "known_error": "In pure non-magnetic metals, plain r²SCAN missed 22 measured heats of solution by 0.13 eV on average and up to 0.5, 32 changes of volume by 0.6 Å³ and up to 3.8, with transition metals' the worst, and 18 bindings with a vacancy by 0.07 eV and up to 0.2, and all three heats at saturation were 0.3 to 0.7 eV too high; no compound was checked."}, "notes": ["One atom of S took the place of one of Si or Ir in a supercell of 48 atoms that repeats every 9.3 Å, and the atoms were relaxed in the fixed cell. Each of three unlike sites was calculated.", "An element's sites are numbered in the order in which the structure lists them.", "The values leave out spin–orbit coupling.", "The remaining notes are on the crystal's structure and ground state.", "A real form can lie above another if it is made at high pressure or temperature. DFT can also misrank two forms, as r²SCAN puts rutile above anatase, and hcp Co above bcc."], "caution": "The crystal's structure or ground state is in some doubt; see the notes after the results.", "structure": {"cell": {"a": 5.281, "b": 3.985, "c": 7.669}, "sites": [["Ir", "4c", 0.0232, 0.25, 0.2], ["Ir", "4c", 0.1603, 0.25, 0.574], ["Si", "4c", 0.2063, 0.25, 0.8989]], "relaxed_in": "r²SCAN", "starting_structure": "a calculated one from the Materials Project"}, "values": {"replaces": "Si", "heat_of_solution_from_its_element_eV": 1.56, "chemical_potential_of_the_replaced_atom_for_that_heat_from_its_element_eV": -1.7, "heat_of_solution_at_saturation_eV": 2.41, "change_of_volume_Å3_per_solute_atom": 2.0}, "ground_state": {"method": "r²SCAN", "program": "dft", "energy_above_hull_meV_per_atom": 75, "magnetic_order": "none"}, "notes_on_the_results": {"notes": ["Its heat of solution on Si is 1.56 eV, counted from orthorhombic S₈ (space group Fddd). By these energies the host lies above a mixture of other phases, and so can't grow in equilibrium. The conditions that those would set stand in for its growth, with a chemical potential, counted from the element at 0 K, of −1.70 eV for Si. The heat would be 2.00 eV on Ir1 and 2.97 eV on Ir2. At saturation the heat on Si is 2.41 eV, with chemical potentials, counted from the elements at 0 K, of −0.84 eV for S and −1.70 eV for Si, in equilibrium with elemental Ir, solid Ir₃Si₂ (structure by analogy) and solid Ir₂S₃ from the Materials Project. That heat depends on how stable solid Ir₃Si₂ really is, for which only a predicted structure was used. The higher the heat at saturation, the less dissolves. The host lies 75 meV per atom above its competing phases of other formulas, and is taken as level with them for the chemical potentials, which is a convention: setting them by the host and some of those phases could move a heat by many times that much.", "With the S on Si, relaxing moves the nearest atoms: 7 Ir by between 0.15 Å inwards and 0.07 Å outwards. The S ends 0.07 Å off the site, and as nearest neighbours has 7 Ir at 2.28 to 2.60 Å. By the cell's stress and the host's bulk modulus, each atom of S would swell the crystal by 2.0 Å³, or 15% of a mean atom's volume. This state has no moments, and no run started with one on the solute.", "On Ir1 the S would change the volume by +5.2 Å³, ends 0.67 Å off the site, and has 3 Ir at 2.24 to 2.35 Å and 1 Si at 2.49 Å. On Ir2 it would change the volume by +4.5 Å³, ends 0.63 Å off the site, and has 1 Si at 2.20 Å and 2 Ir at 2.44 Å.", "No site between the atoms was calculated. Each cell was relaxed again after the S had been pushed 0.3 Å off its place, so that no symmetry could hold it. That gained no more than 0.02 eV. A lower form may still have been missed. Zero-point motion and the entropy of vibrations are left out.", "The remaining notes are on the crystal's structure and ground state.", "Another structure of this formula, one from Alexandria in space group Fm-3m, lies 43 meV per atom below the crystal."]}, "run_times": {"this_property": ["Choice of a supercell: 2 s on 16 vCPUs (Intel Xeon).", "r²SCAN single point (12 atoms, 1,024 k-points): 44 s on 4 vCPUs (Intel Xeon Platinum 8175M).", "r²SCAN single point, 8 runs: from 14 s (12 atoms, 1,024 k-points) to 2.4 min (48 atoms, 256 k-points) on 16 vCPUs (AMD EPYC), summing to 9.8 min.", "r²SCAN relaxation in a fixed cell, 9 runs (48 atoms, 3×3×3 k-mesh): from 35 s (5 steps) to 64 s (6 steps) on 16 vCPUs (AMD EPYC), summing to 7.3 min.", "Together these used 4.6 vCPU-hours.", "Its runs, timed or not, include those on the perfect crystal, but not any shared ones behind its elements' energies and its competing phases."]}}